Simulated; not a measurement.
{"material": "amorphous Si₀.₉Al₀.₁N₁.₃ on 4H-SiC", "family": "amorphous insulators on GaN and silicon carbide", "design": {"channel": "4H-SiC", "host": "Si", "guest": "Al", "share": 0.1, "nitrogen": 1}, "what": "one periodic stack of amorphous Si₀.₉Al₀.₁N₁.₃ and 4H-SiC(0001), with two interfaces", "formula": "Al6C120H24N82Si171", "method": "Quenched from the melt with the learned potential PET-MAD, and partly relaxed in r²SCAN with the channel's inner planes held. The barriers use this stack's line-up, HSE06 edges for the channel, and dielectric-dependent PBE0 edges for the vibrating glass. The channel is two mirrored halves, whose backs are capped with hydrogen and face each other across a gap.", "check_against_measurements": {"summary": "Barriers for holes were compared with 18 photoemission values from three groups, mostly of simple oxides on GaN. A change of insulator within one group's values was 0.63 eV off, against 1.03 eV for predicting no change, but among the metal oxides alone it was hardly better than predicting no change. Barriers for electrons failed the same check (1.6 eV off, no better than no change), and oxynitrides, the interface's own dipole and the other properties are unchecked.", "properties": {"barrier for holes": {"bar": "missed, with an error in a change of 0.63 eV, where 0.5 was allowed and predicting no change gives 1.03", "least_change_taken_as_resolved": "0.65 eV"}}, "failed": {"barrier for electrons": "an error in a change of 1.63 eV, against a bar of 0.50 and 1.60 for predicting no change"}}, "known_limit": "Against 12 measured cases on GaN and SiC, ten of this method's conduction edges were within about 0.8 eV, as often high as low. MgO's was about 3 eV too low, and that of an oxide of Al and Ti 1.5 eV too high. So a change in the barrier for electrons between insulators was no better than predicting none.", "caveats": ["By our own rule, a cell is partly crystallised if its cations' strongest Bragg peak is over half a perfect crystal's. Glassy ones have 0.15 to 0.4 of it, and some lie between.", "The hybrid's gaps of these glasses can miss those of real films by about 2 eV either way. Silica's is 9.9 eV against a measured 8.9 (Afanas'ev and Stesmans, 2000), and MgO's barriers on GaN are 2.3 eV for holes and 0.1 for electrons, against a measured 1.2 and 2.8 (Supardan and colleagues, 2019)."], "quench_ps": 13.8, "partly_crystallised": false, "strongest_bragg_peak_of_the_cations": 0.425, "barriers_ev": {"electrons": 1.467, "holes": 0.138}, "r2scan_gap_at_one_k_point_ev": 0.385, "largest_force_left_ev_angstrom": 0.103, "structure_from_learned_potential": {"lattice_angstrom": [[9.228, 5.328, 0.0], [-9.228, 5.328, 0.0], [0.0, 0.0, 45.822]], "sites_fractional": [["Si", 0.0019, 0.5092, 0.6004], ["Si", 0.1693, 0.8399, 0.5983], ["Si", 0.0042, 0.0148, 0.5989], ["Si", 0.17, 0.3431, 0.598], ["Si", 0.3359, 0.6745, 0.598], ["Si", 0.3331, 0.1731, 0.5974], ["Si", 0.5022, 0.5061, 0.5983], ["Si", 0.6699, 0.8402, 0.5912], ["Si", 0.5001, 0.0092, 0.5979], ["Si", 0.6649, 0.3409, 0.599], ["Si", 0.8378, 0.6723, 0.6003], ["Si", 0.8326, 0.1799, 0.6038], ["C", 0.1686, 0.6732, 0.5847], ["C", 0.3331, 0.0046, 0.5836], ["C", 0.169, 0.1754, 0.5836], ["C", 0.3373, 0.509, 0.5847], ["C", 0.5026, 0.8413, 0.5847], ["C", 0.4997, 0.3392, 0.5839], ["C", 0.6718, 0.6732, 0.5847], ["C", 0.8347, 0.0111, 0.5867], ["C", 0.6686, 0.1744, 0.5863], ["C", 0.8345, 0.5059, 0.5854], ["C", 0.0013, 0.8417, 0.5865], ["C", 0.9985, 0.3399, 0.5859], ["Si", 0.1665, 0.6672, 0.5433], ["Si", 0.3329, 0.0005, 0.5428], ["Si", 0.1674, 0.1681, 0.5429], ["Si", 0.3334, 0.5008, 0.5433], ["Si", 0.4996, 0.8344, 0.5424], ["Si", 0.4996, 0.3339, 0.5431], ["Si", 0.668, 0.6669, 0.5426], ["Si", 0.8345, 0.0033, 0.5431], ["Si", 0.668, 0.169, 0.544], ["Si", 0.8337, 0.5006, 0.5438], ["Si", 0.0005, 0.8346, 0.5439], ["Si", 0.9987, 0.3345, 0.5442], ["C", 0.1667, 0.5, 0.5295], ["C", 0.3333, 0.8333, 0.5295], ["C", 0.1667, 1.0, 0.5295], ["C", 0.3333, 0.3333, 0.5295], ["C", 0.5, 0.6667, 0.5295], ["C", 0.5, 0.1667, 0.5295], ["C", 0.6667, 0.5, 0.5295], ["C", 0.8333, 0.8333, 0.5295], ["C", 0.6667, 1.0, 0.5295], ["C", 0.8333, 0.3333, 0.5295], ["C", 0.0, 0.6667, 0.5295], ["C", 0.0, 0.1667, 0.5295], ["Si", 0.1667, 0.5, 0.4882], ["Si", 0.3333, 0.8333, 0.4882], ["Si", 0.1667, 1.0, 0.4882], ["Si", 0.3333, 0.3333, 0.4882], ["Si", 0.5, 0.6667, 0.4882], ["Si", 0.5, 0.1667, 0.4882], ["Si", 0.6667, 0.5, 0.4882], ["Si", 0.8333, 0.8333, 0.4882], ["Si", 0.6667, 1.0, 0.4882], ["Si", 0.8333, 0.3333, 0.4882], ["Si", 0.0, 0.6667, 0.4882], ["Si", 0.0, 0.1667, 0.4882], ["C", 0.1667, 0.6667, 0.4744], ["C", 0.3333, 0.0, 0.4744], ["C", 0.1667, 0.1667, 0.4744], ["C", 0.3333, 0.5, 0.4744], ["C", 0.5, 0.8333, 0.4744], ["C", 0.5, 0.3333, 0.4744], ["C", 0.6667, 0.6667, 0.4744], ["C", 0.8333, 0.0, 0.4744], ["C", 0.6667, 0.1667, 0.4744], ["C", 0.8333, 0.5, 0.4744], ["C", 0.0, 0.8333, 0.4744], ["C", 0.0, 0.3333, 0.4744], ["Si", 0.1667, 0.6667, 0.4332], ["Si", 0.3333, 0.0, 0.4332], ["Si", 0.1667, 0.1667, 0.4332], ["Si", 0.3333, 0.5, 0.4332], ["Si", 0.5, 0.8333, 0.4332], ["Si", 0.5, 0.3333, 0.4332], ["Si", 0.6667, 0.6667, 0.4332], ["Si", 0.8333, 0.0, 0.4332], ["Si", 0.6667, 0.1667, 0.4332], ["Si", 0.8333, 0.5, 0.4332], ["Si", 0.0, 0.8333, 0.4332], ["Si", 0.0, 0.3333, 0.4332], ["C", 1.0, 0.5, 0.4196], ["C", 0.1667, 0.8333, 0.4196], ["C", 0.0, 0.0, 0.4196], ["C", 0.1667, 0.3333, 0.4196], ["C", 0.3333, 0.6667, 0.4196], ["C", 0.3333, 0.1667, 0.4196], ["C", 0.5, 0.5, 0.4196], ["C", 0.6667, 0.8333, 0.4196], ["C", 0.5, 1.0, 0.4196], ["C", 0.6667, 0.3333, 0.4196], ["C", 0.8333, 0.6667, 0.4196], ["C", 0.8333, 0.1667, 0.4196], ["Si", 1.0, 0.5, 0.3783], ["Si", 0.1667, 0.8333, 0.3783], ["Si", 0.0, 0.0, 0.3783], ["Si", 0.1667, 0.3333, 0.3783], ["Si", 0.3333, 0.6667, 0.3783], ["Si", 0.3333, 0.1667, 0.3783], ["Si", 0.5, 0.5, 0.3783], ["Si", 0.6667, 0.8333, 0.3783], ["Si", 0.5, 1.0, 0.3783], ["Si", 0.6667, 0.3333, 0.3783], ["Si", 0.8333, 0.6667, 0.3783], ["Si", 0.8333, 0.1667, 0.3783], ["C", 0.1667, 0.6667, 0.3645], ["C", 0.3333, 0.0, 0.3645], ["C", 0.1667, 0.1667, 0.3645], ["C", 0.3333, 0.5, 0.3645], ["C", 0.5, 0.8333, 0.3645], ["C", 0.5, 0.3333, 0.3645], ["C", 0.6667, 0.6667, 0.3645], ["C", 0.8333, 0.0, 0.3645], ["C", 0.6667, 0.1667, 0.3645], ["C", 0.8333, 0.5, 0.3645], ["C", 0.0, 0.8333, 0.3645], ["C", 0.0, 0.3333, 0.3645], ["H", 0.1667, 0.6667, 0.3412], ["H", 0.3333, 0.0, 0.3412], ["H", 0.1667, 0.1667, 0.3412], ["H", 0.3333, 0.5, 0.3412], ["H", 0.5, 0.8333, 0.3412], ["H", 0.5, 0.3333, 0.3412], ["H", 0.6667, 0.6667, 0.3412], ["H", 0.8333, 0.0, 0.3412], ["H", 0.6667, 0.1667, 0.3412], ["H", 0.8333, 0.5, 0.3412], ["H", 0.0, 0.8333, 0.3412], ["H", 0.0, 0.3333, 0.3412], ["Si", 0.9979, 0.4988, 1.0], ["Si", 0.1731, 0.8317, 0.0006], ["Si", 0.9961, 0.9927, 0.0002], ["Si", 0.1615, 0.327, 0.0012], ["Si", 0.3282, 0.6577, 0.9985], ["Si", 0.3365, 0.1651, 0.9988], ["Si", 0.4941, 0.4927, 0.9994], ["Si", 0.6622, 0.8269, 0.9976], ["Si", 0.5027, 0.0009, 0.0016], ["Si", 0.6676, 0.3362, 0.9999], ["Si", 0.8362, 0.6661, 0.9979], ["Si", 0.8334, 0.1639, 0.0001], ["C", 0.1662, 0.6624, 0.0139], ["C", 0.3348, 0.0004, 0.0141], ["C", 0.1659, 0.1613, 0.0131], ["C", 0.3309, 0.4958, 0.0137], ["C", 0.4967, 0.8276, 0.0126], ["C", 0.4992, 0.3309, 0.0138], ["C", 0.6657, 0.6626, 0.0112], ["C", 0.8291, 0.9943, 0.0137], ["C", 0.6697, 0.1689, 0.0137], ["C", 0.8333, 0.5005, 0.0136], ["C", 0.0014, 0.8296, 0.0129], ["C", 0.9973, 0.3313, 0.0137], ["Si", 0.1669, 0.6659, 0.055], ["Si", 0.3335, 0.0004, 0.0552], ["Si", 0.1668, 0.1656, 0.0547], ["Si", 0.3331, 0.4997, 0.0549], ["Si", 0.4992, 0.8318, 0.0544], ["Si", 0.4996, 0.3328, 0.0549], ["Si", 0.6668, 0.6663, 0.054], ["Si", 0.832, 0.9987, 0.0548], ["Si", 0.6677, 0.1675, 0.055], ["Si", 0.8333, 0.5005, 0.0548], ["Si", 1.0, 0.8324, 0.0547], ["Si", 0.9992, 0.333, 0.055], ["C", 0.1667, 0.5, 0.0686], ["C", 0.3333, 0.8333, 0.0686], ["C", 0.1667, 1.0, 0.0686], ["C", 0.3333, 0.3333, 0.0686], ["C", 0.5, 0.6667, 0.0686], ["C", 0.5, 0.1667, 0.0686], ["C", 0.6667, 0.5, 0.0686], ["C", 0.8333, 0.8333, 0.0686], ["C", 0.6667, 1.0, 0.0686], ["C", 0.8333, 0.3333, 0.0686], ["C", 0.0, 0.6667, 0.0686], ["C", 0.0, 0.1667, 0.0686], ["Si", 0.1667, 0.5, 0.1099], ["Si", 0.3333, 0.8333, 0.1099], ["Si", 0.1667, 1.0, 0.1099], ["Si", 0.3333, 0.3333, 0.1099], ["Si", 0.5, 0.6667, 0.1099], ["Si", 0.5, 0.1667, 0.1099], ["Si", 0.6667, 0.5, 0.1099], ["Si", 0.8333, 0.8333, 0.1099], ["Si", 0.6667, 1.0, 0.1099], ["Si", 0.8333, 0.3333, 0.1099], ["Si", 0.0, 0.6667, 0.1099], ["Si", 0.0, 0.1667, 0.1099], ["C", 0.1667, 0.6667, 0.1237], ["C", 0.3333, 0.0, 0.1237], ["C", 0.1667, 0.1667, 0.1237], ["C", 0.3333, 0.5, 0.1237], ["C", 0.5, 0.8333, 0.1237], ["C", 0.5, 0.3333, 0.1237], ["C", 0.6667, 0.6667, 0.1237], ["C", 0.8333, 0.0, 0.1237], ["C", 0.6667, 0.1667, 0.1237], ["C", 0.8333, 0.5, 0.1237], ["C", 0.0, 0.8333, 0.1237], ["C", 0.0, 0.3333, 0.1237], ["Si", 0.1667, 0.6667, 0.1649], ["Si", 0.3333, 0.0, 0.1649], ["Si", 0.1667, 0.1667, 0.1649], ["Si", 0.3333, 0.5, 0.1649], ["Si", 0.5, 0.8333, 0.1649], ["Si", 0.5, 0.3333, 0.1649], ["Si", 0.6667, 0.6667, 0.1649], ["Si", 0.8333, 0.0, 0.1649], ["Si", 0.6667, 0.1667, 0.1649], ["Si", 0.8333, 0.5, 0.1649], ["Si", 0.0, 0.8333, 0.1649], ["Si", 0.0, 0.3333, 0.1649], ["C", 1.0, 0.5, 0.1785], ["C", 0.1667, 0.8333, 0.1785], ["C", 0.0, 0.0, 0.1785], ["C", 0.1667, 0.3333, 0.1785], ["C", 0.3333, 0.6667, 0.1785], ["C", 0.3333, 0.1667, 0.1785], ["C", 0.5, 0.5, 0.1785], ["C", 0.6667, 0.8333, 0.1785], ["C", 0.5, 1.0, 0.1785], ["C", 0.6667, 0.3333, 0.1785], ["C", 0.8333, 0.6667, 0.1785], ["C", 0.8333, 0.1667, 0.1785], ["Si", 1.0, 0.5, 0.2198], ["Si", 0.1667, 0.8333, 0.2198], ["Si", 0.0, 0.0, 0.2198], ["Si", 0.1667, 0.3333, 0.2198], ["Si", 0.3333, 0.6667, 0.2198], ["Si", 0.3333, 0.1667, 0.2198], ["Si", 0.5, 0.5, 0.2198], ["Si", 0.6667, 0.8333, 0.2198], ["Si", 0.5, 1.0, 0.2198], ["Si", 0.6667, 0.3333, 0.2198], ["Si", 0.8333, 0.6667, 0.2198], ["Si", 0.8333, 0.1667, 0.2198], ["C", 0.1667, 0.6667, 0.2336], ["C", 0.3333, 0.0, 0.2336], ["C", 0.1667, 0.1667, 0.2336], ["C", 0.3333, 0.5, 0.2336], ["C", 0.5, 0.8333, 0.2336], ["C", 0.5, 0.3333, 0.2336], ["C", 0.6667, 0.6667, 0.2336], ["C", 0.8333, 0.0, 0.2336], ["C", 0.6667, 0.1667, 0.2336], ["C", 0.8333, 0.5, 0.2336], ["C", 0.0, 0.8333, 0.2336], ["C", 0.0, 0.3333, 0.2336], ["H", 0.1667, 0.6667, 0.2569], ["H", 0.3333, 0.0, 0.2569], ["H", 0.1667, 0.1667, 0.2569], ["H", 0.3333, 0.5, 0.2569], ["H", 0.5, 0.8333, 0.2569], ["H", 0.5, 0.3333, 0.2569], ["H", 0.6667, 0.6667, 0.2569], ["H", 0.8333, 0.0, 0.2569], ["H", 0.6667, 0.1667, 0.2569], ["H", 0.8333, 0.5, 0.2569], ["H", 0.0, 0.8333, 0.2569], ["H", 0.0, 0.3333, 0.2569], ["Si", 0.1493, 0.313, 0.894], ["Si", 0.2274, 0.3494, 0.7751], ["N", 0.5076, 0.4766, 0.856], ["Si", 0.0233, 0.8527, 0.7038], ["N", 0.1021, 0.1641, 0.774], ["N", 0.0183, 0.2835, 0.685], ["Al", 0.7808, 0.0837, 0.737], ["Si", 0.1131, 0.1372, 0.7372], ["N", 0.4006, 0.0833, 0.8386], ["N", 0.4586, 0.4617, 0.9619], ["N", 0.7152, 0.5514, 0.7978], ["N", 0.9731, 0.2657, 0.8276], ["N", 0.0183, 0.6913, 0.6923], ["Si", 0.6678, 0.4978, 0.7597], ["Si", 0.5084, 0.9902, 0.8957], ["Si", 0.835, 0.5013, 0.9463], ["Si", 0.4927, 0.1744, 0.6493], ["Si", 0.475, 0.7217, 0.8654], ["N", 0.9951, 0.5209, 0.9621], ["N", 0.9928, 0.5463, 0.8552], ["N", 0.1264, 0.6724, 0.9123], ["Si", 0.0007, 0.7059, 0.8437], ["Si", 0.6623, 0.6527, 0.7069], ["N", 0.7018, 0.0995, 0.7019], ["N", 0.5252, 0.668, 0.8984], ["N", 0.0847, 0.5049, 0.7288], ["N", 0.0225, 0.7258, 0.8069], ["N", 0.0362, 0.1594, 0.914], ["N", 0.8346, 0.1476, 0.9616], ["Si", 0.9856, 0.0069, 0.7923], ["N", 0.7717, 0.1938, 0.7694], ["N", 0.9279, 0.9998, 0.8653], ["Si", 0.4111, 0.7124, 0.7019], ["N", 0.6428, 0.5055, 0.6877], ["Si", 0.7949, 0.8201, 0.8633], ["N", 0.3336, 0.3411, 0.8047], ["Al", 0.6262, 0.342, 0.7052], ["N", 0.2766, 0.5428, 0.6858], ["N", 0.3346, 0.5779, 0.8423], ["N", 0.6244, 0.9566, 0.915], ["Si", 0.3553, 0.85, 0.6509], ["N", 0.4604, 0.0242, 0.7378], ["Si", 0.1678, 0.0219, 0.6491], ["N", 0.0192, 0.536, 0.6384], ["Si", 0.0001, 0.6713, 0.6542], ["N", 0.2327, 0.5243, 0.7828], ["N", 0.8605, 0.5757, 0.7502], ["Si", 0.2194, 0.6217, 0.7518], ["Si", 0.1941, 0.8218, 0.7921], ["N", 0.8253, 0.6822, 0.8524], ["Si", 0.8404, 0.888, 0.74], ["N", 0.1104, 0.9971, 0.6826], ["N", 0.4844, 0.0113, 0.6354], ["N", 0.6517, 0.839, 0.9598], ["Si", 0.3585, 0.9985, 0.9494], ["N", 0.582, 0.3307, 0.7459], ["Si", 0.5065, 0.3374, 0.9471], ["Si", 0.3436, 0.414, 0.8384], ["Si", 0.6628, 0.0078, 0.9507], ["Si", 0.3249, 0.898, 0.8452], ["N", 0.3425, 0.6887, 0.6363], ["N", 0.392, 0.6902, 0.7385], ["Si", 0.0005, 0.156, 0.9502], ["N", 0.528, 0.5243, 0.635], ["N", 0.8435, 0.7864, 0.7119], ["Si", 0.3448, 0.6585, 0.8081], ["Si", 0.8153, 0.1634, 0.8032], ["N", 0.2207, 0.3311, 0.7343], ["Si", 0.4788, 0.4841, 0.894], ["Si", 0.5499, 0.7324, 0.7577], ["Si", 0.0213, 0.2061, 0.6506], ["N", 0.1936, 0.2769, 0.8601], ["N", 0.0291, 0.0514, 0.6359], ["N", 0.6438, 0.811, 0.8488], ["Al", 0.4424, 0.5905, 0.6593], ["N", 0.0617, 0.9013, 0.9135], ["Si", 0.8899, 0.6831, 0.7812], ["N", 0.8313, 0.4586, 0.909], ["Si", 0.1761, 0.848, 0.8995], ["Si", 0.5848, 0.1698, 0.8452], ["Si", 0.517, 0.0342, 0.7021], ["Si", 0.2845, 0.9576, 0.748], ["Si", 0.668, 0.3442, 0.8891], ["N", 0.2101, 0.8348, 0.9634], ["N", 0.1472, 0.3132, 0.9635], ["N", 0.8514, 0.1874, 0.6421], ["N", 0.2948, 0.6166, 0.96], ["Si", 0.9273, 0.8336, 0.9403], ["N", 0.1689, 0.3539, 0.635], ["Si", 0.6385, 0.8054, 0.9219], ["N", 0.9135, 0.8512, 0.7718], ["N", 0.3514, 0.9657, 0.9128], ["N", 0.8311, 0.008, 0.8048], ["Si", 0.6542, 0.907, 0.8168], ["N", 0.1954, 0.7672, 0.7574], ["N", 0.4979, 0.1688, 0.6856], ["Al", 0.2886, 0.1323, 0.8113], ["N", 0.5479, 0.383, 0.9099], ["N", 0.6096, 0.1633, 0.8835], ["Si", 0.0003, 0.5219, 0.8933], ["N", 0.5588, 0.7101, 0.6888], ["N", 0.6723, 0.37, 0.9622], ["N", 0.0943, 0.0442, 0.822], ["N", 0.3075, 0.4184, 0.9116], ["N", 0.1683, 0.8432, 0.6388], ["N", 0.6854, 0.8895, 0.7465], ["N", 0.5172, 0.0158, 0.9641], ["N", 0.6775, 0.3641, 0.8499], ["Si", 0.15, 0.4058, 0.7096], ["N", 0.2948, 0.786, 0.816], ["Si", 0.8344, 0.2445, 0.682], ["Si", 0.3026, 0.4587, 0.9482], ["N", 0.0511, 0.3951, 0.8858], ["N", 0.1553, 0.838, 0.8621], ["Si", 0.9426, 0.5379, 0.7183], ["N", 0.6055, 0.6085, 0.745], ["N", 0.9824, 0.9882, 0.9625], ["N", 0.8377, 0.6523, 0.6387], ["N", 0.3679, 0.1631, 0.9604], ["N", 0.2765, 0.0033, 0.7836], ["N", 0.1506, 0.9833, 0.7312], ["Si", 0.0353, 0.4153, 0.849], ["Al", 0.1652, 0.5095, 0.6521], ["Al", 0.6018, 0.1827, 0.7579], ["N", 0.8228, 0.3854, 0.6988], ["N", 0.5229, 0.7601, 0.7951], ["Si", 0.1619, 0.6608, 0.9487], ["N", 0.4317, 0.8594, 0.8686], ["N", 0.6403, 0.3378, 0.6368], ["N", 0.6578, 0.08, 0.8248], ["Si", 0.9785, 0.9938, 0.8995], ["N", 0.3308, 0.1563, 0.6355], ["N", 0.3969, 0.8582, 0.6873], ["Si", 0.0404, 0.1411, 0.8417], ["Si", 0.6662, 0.5065, 0.651], ["Si", 0.676, 0.5159, 0.8355], ["N", 0.9393, 0.0634, 0.7286], ["N", 0.8099, 0.8395, 0.911], ["N", 0.8527, 0.6718, 0.9585]]}, "structure_after_r2scan": {"lattice_angstrom": [[9.228, 5.328, 0.0], [-9.228, 5.328, 0.0], [0.0, 0.0, 45.822]], "sites_fractional": [["Si", 0.0005, 0.5056, 0.6002], ["Si", 0.1682, 0.8358, 0.598], ["Si", 0.0024, 0.0123, 0.5982], ["Si", 0.1681, 0.3389, 0.5978], ["Si", 0.3343, 0.6707, 0.5978], ["Si", 0.3314, 0.1696, 0.5971], ["Si", 0.5008, 0.503, 0.598], ["Si", 0.6689, 0.8374, 0.5917], ["Si", 0.4983, 0.0055, 0.5977], ["Si", 0.6629, 0.3371, 0.5988], ["Si", 0.8365, 0.6689, 0.6002], ["Si", 0.8315, 0.1759, 0.6035], ["C", 0.1673, 0.6698, 0.5842], ["C", 0.332, 0.0017, 0.5831], ["C", 0.1682, 0.1728, 0.583], ["C", 0.3359, 0.5057, 0.5844], ["C", 0.501, 0.8381, 0.5845], ["C", 0.4986, 0.3364, 0.5836], ["C", 0.6708, 0.6704, 0.5845], ["C", 0.8332, 0.0084, 0.5859], ["C", 0.6671, 0.1712, 0.586], ["C", 0.8331, 0.5025, 0.5851], ["C", 0.0004, 0.8388, 0.5861], ["C", 0.9975, 0.3369, 0.5855], ["Si", 0.1664, 0.6666, 0.5433], ["Si", 0.3327, 0.0001, 0.5428], ["Si", 0.1676, 0.1678, 0.5428], ["Si", 0.3332, 0.5003, 0.5433], ["Si", 0.4997, 0.834, 0.5425], ["Si", 0.4991, 0.3334, 0.5431], ["Si", 0.668, 0.6668, 0.5427], ["Si", 0.8338, 0.0023, 0.5432], ["Si", 0.6677, 0.1683, 0.5441], ["Si", 0.8336, 0.4999, 0.5438], ["Si", 0.0003, 0.834, 0.5439], ["Si", 0.9984, 0.3339, 0.5442], ["C", 0.1667, 0.5, 0.5295], ["C", 0.3333, 0.8333, 0.5295], ["C", 0.1667, 1.0, 0.5295], ["C", 0.3333, 0.3333, 0.5295], ["C", 0.5, 0.6667, 0.5295], ["C", 0.5, 0.1667, 0.5295], ["C", 0.6667, 0.5, 0.5295], ["C", 0.8333, 0.8333, 0.5295], ["C", 0.6667, 1.0, 0.5295], ["C", 0.8333, 0.3333, 0.5295], ["C", 0.0, 0.6667, 0.5295], ["C", 0.0, 0.1667, 0.5295], ["Si", 0.1667, 0.5, 0.4882], ["Si", 0.3333, 0.8333, 0.4882], ["Si", 0.1667, 1.0, 0.4882], ["Si", 0.3333, 0.3333, 0.4882], ["Si", 0.5, 0.6667, 0.4882], ["Si", 0.5, 0.1667, 0.4882], ["Si", 0.6667, 0.5, 0.4882], ["Si", 0.8333, 0.8333, 0.4882], ["Si", 0.6667, 1.0, 0.4882], ["Si", 0.8333, 0.3333, 0.4882], ["Si", 0.0, 0.6667, 0.4882], ["Si", 0.0, 0.1667, 0.4882], ["C", 0.1667, 0.6667, 0.4744], ["C", 0.3333, 0.0, 0.4744], ["C", 0.1667, 0.1667, 0.4744], ["C", 0.3333, 0.5, 0.4744], ["C", 0.5, 0.8333, 0.4744], ["C", 0.5, 0.3333, 0.4744], ["C", 0.6667, 0.6667, 0.4744], ["C", 0.8333, 0.0, 0.4744], ["C", 0.6667, 0.1667, 0.4744], ["C", 0.8333, 0.5, 0.4744], ["C", 0.0, 0.8333, 0.4744], ["C", 0.0, 0.3333, 0.4744], ["Si", 0.1667, 0.6667, 0.4332], ["Si", 0.3333, 0.0, 0.4332], ["Si", 0.1667, 0.1667, 0.4332], ["Si", 0.3333, 0.5, 0.4332], ["Si", 0.5, 0.8333, 0.4332], ["Si", 0.5, 0.3333, 0.4332], ["Si", 0.6667, 0.6667, 0.4332], ["Si", 0.8333, 0.0, 0.4332], ["Si", 0.6667, 0.1667, 0.4332], ["Si", 0.8333, 0.5, 0.4332], ["Si", 0.0, 0.8333, 0.4332], ["Si", 0.0, 0.3333, 0.4332], ["C", 1.0, 0.5, 0.4196], ["C", 0.1667, 0.8333, 0.4196], ["C", 0.0, 0.0, 0.4196], ["C", 0.1667, 0.3333, 0.4196], ["C", 0.3333, 0.6667, 0.4196], ["C", 0.3333, 0.1667, 0.4196], ["C", 0.5, 0.5, 0.4196], ["C", 0.6667, 0.8333, 0.4196], ["C", 0.5, 1.0, 0.4196], ["C", 0.6667, 0.3333, 0.4196], ["C", 0.8333, 0.6667, 0.4196], ["C", 0.8333, 0.1667, 0.4196], ["Si", 1.0, 0.5, 0.3783], ["Si", 0.1667, 0.8333, 0.3783], ["Si", 0.0, 0.0, 0.3783], ["Si", 0.1667, 0.3333, 0.3783], ["Si", 0.3333, 0.6667, 0.3783], ["Si", 0.3333, 0.1667, 0.3783], ["Si", 0.5, 0.5, 0.3783], ["Si", 0.6667, 0.8333, 0.3783], ["Si", 0.5, 1.0, 0.3783], ["Si", 0.6667, 0.3333, 0.3783], ["Si", 0.8333, 0.6667, 0.3783], ["Si", 0.8333, 0.1667, 0.3783], ["C", 0.1667, 0.6667, 0.3645], ["C", 0.3333, 0.0, 0.3645], ["C", 0.1667, 0.1667, 0.3645], ["C", 0.3333, 0.5, 0.3645], ["C", 0.5, 0.8333, 0.3645], ["C", 0.5, 0.3333, 0.3645], ["C", 0.6667, 0.6667, 0.3645], ["C", 0.8333, 0.0, 0.3645], ["C", 0.6667, 0.1667, 0.3645], ["C", 0.8333, 0.5, 0.3645], ["C", 0.0, 0.8333, 0.3645], ["C", 0.0, 0.3333, 0.3645], ["H", 0.1667, 0.6667, 0.3412], ["H", 0.3333, 0.0, 0.3412], ["H", 0.1667, 0.1667, 0.3412], ["H", 0.3333, 0.5, 0.3412], ["H", 0.5, 0.8333, 0.3412], ["H", 0.5, 0.3333, 0.3412], ["H", 0.6667, 0.6667, 0.3412], ["H", 0.8333, 0.0, 0.3412], ["H", 0.6667, 0.1667, 0.3412], ["H", 0.8333, 0.5, 0.3412], ["H", 0.0, 0.8333, 0.3412], ["H", 0.0, 0.3333, 0.3412], ["Si", 0.9973, 0.4965, 0.0001], ["Si", 0.1725, 0.8293, 0.0006], ["Si", 0.9973, 0.9919, 0.001], ["Si", 0.1609, 0.3247, 0.0009], ["Si", 0.3281, 0.6556, 0.9985], ["Si", 0.3361, 0.1627, 0.9988], ["Si", 0.4938, 0.4906, 0.9993], ["Si", 0.6615, 0.8249, 0.998], ["Si", 0.5024, 0.9988, 0.0015], ["Si", 0.6673, 0.3343, 0.0], ["Si", 0.8359, 0.6642, 0.9985], ["Si", 0.8332, 0.1608, 0.9999], ["C", 0.1659, 0.6604, 0.014], ["C", 0.3345, 0.9982, 0.0142], ["C", 0.1668, 0.1609, 0.0134], ["C", 0.3306, 0.4937, 0.0137], ["C", 0.4962, 0.8262, 0.013], ["C", 0.4989, 0.3291, 0.0139], ["C", 0.665, 0.6604, 0.0115], ["C", 0.8294, 0.9927, 0.0141], ["C", 0.6694, 0.167, 0.0136], ["C", 0.8331, 0.4985, 0.0139], ["C", 0.0018, 0.828, 0.0133], ["C", 0.9971, 0.3294, 0.0136], ["Si", 0.1668, 0.6655, 0.055], ["Si", 0.3333, 0.0001, 0.0551], ["Si", 0.1673, 0.1657, 0.0548], ["Si", 0.3329, 0.4992, 0.0549], ["Si", 0.4988, 0.8314, 0.0545], ["Si", 0.4995, 0.3324, 0.0549], ["Si", 0.6665, 0.6657, 0.054], ["Si", 0.8319, 0.9984, 0.0548], ["Si", 0.6678, 0.1672, 0.0549], ["Si", 0.8333, 0.5, 0.0549], ["Si", 0.0, 0.832, 0.0548], ["Si", 0.999, 0.3326, 0.0549], ["C", 0.1667, 0.5, 0.0686], ["C", 0.3333, 0.8333, 0.0686], ["C", 0.1667, 1.0, 0.0686], ["C", 0.3333, 0.3333, 0.0686], ["C", 0.5, 0.6667, 0.0686], ["C", 0.5, 0.1667, 0.0686], ["C", 0.6667, 0.5, 0.0686], ["C", 0.8333, 0.8333, 0.0686], ["C", 0.6667, 1.0, 0.0686], ["C", 0.8333, 0.3333, 0.0686], ["C", 0.0, 0.6667, 0.0686], ["C", 0.0, 0.1667, 0.0686], ["Si", 0.1667, 0.5, 0.1099], ["Si", 0.3333, 0.8333, 0.1099], ["Si", 0.1667, 1.0, 0.1099], ["Si", 0.3333, 0.3333, 0.1099], ["Si", 0.5, 0.6667, 0.1099], ["Si", 0.5, 0.1667, 0.1099], ["Si", 0.6667, 0.5, 0.1099], ["Si", 0.8333, 0.8333, 0.1099], ["Si", 0.6667, 1.0, 0.1099], ["Si", 0.8333, 0.3333, 0.1099], ["Si", 0.0, 0.6667, 0.1099], ["Si", 0.0, 0.1667, 0.1099], ["C", 0.1667, 0.6667, 0.1237], ["C", 0.3333, 0.0, 0.1237], ["C", 0.1667, 0.1667, 0.1237], ["C", 0.3333, 0.5, 0.1237], ["C", 0.5, 0.8333, 0.1237], ["C", 0.5, 0.3333, 0.1237], ["C", 0.6667, 0.6667, 0.1237], ["C", 0.8333, 0.0, 0.1237], ["C", 0.6667, 0.1667, 0.1237], ["C", 0.8333, 0.5, 0.1237], ["C", 0.0, 0.8333, 0.1237], ["C", 0.0, 0.3333, 0.1237], ["Si", 0.1667, 0.6667, 0.1649], ["Si", 0.3333, 0.0, 0.1649], ["Si", 0.1667, 0.1667, 0.1649], ["Si", 0.3333, 0.5, 0.1649], ["Si", 0.5, 0.8333, 0.1649], ["Si", 0.5, 0.3333, 0.1649], ["Si", 0.6667, 0.6667, 0.1649], ["Si", 0.8333, 0.0, 0.1649], ["Si", 0.6667, 0.1667, 0.1649], ["Si", 0.8333, 0.5, 0.1649], ["Si", 0.0, 0.8333, 0.1649], ["Si", 0.0, 0.3333, 0.1649], ["C", 1.0, 0.5, 0.1785], ["C", 0.1667, 0.8333, 0.1785], ["C", 0.0, 0.0, 0.1785], ["C", 0.1667, 0.3333, 0.1785], ["C", 0.3333, 0.6667, 0.1785], ["C", 0.3333, 0.1667, 0.1785], ["C", 0.5, 0.5, 0.1785], ["C", 0.6667, 0.8333, 0.1785], ["C", 0.5, 1.0, 0.1785], ["C", 0.6667, 0.3333, 0.1785], ["C", 0.8333, 0.6667, 0.1785], ["C", 0.8333, 0.1667, 0.1785], ["Si", 1.0, 0.5, 0.2198], ["Si", 0.1667, 0.8333, 0.2198], ["Si", 0.0, 0.0, 0.2198], ["Si", 0.1667, 0.3333, 0.2198], ["Si", 0.3333, 0.6667, 0.2198], ["Si", 0.3333, 0.1667, 0.2198], ["Si", 0.5, 0.5, 0.2198], ["Si", 0.6667, 0.8333, 0.2198], ["Si", 0.5, 1.0, 0.2198], ["Si", 0.6667, 0.3333, 0.2198], ["Si", 0.8333, 0.6667, 0.2198], ["Si", 0.8333, 0.1667, 0.2198], ["C", 0.1667, 0.6667, 0.2336], ["C", 0.3333, 0.0, 0.2336], ["C", 0.1667, 0.1667, 0.2336], ["C", 0.3333, 0.5, 0.2336], ["C", 0.5, 0.8333, 0.2336], ["C", 0.5, 0.3333, 0.2336], ["C", 0.6667, 0.6667, 0.2336], ["C", 0.8333, 0.0, 0.2336], ["C", 0.6667, 0.1667, 0.2336], ["C", 0.8333, 0.5, 0.2336], ["C", 0.0, 0.8333, 0.2336], ["C", 0.0, 0.3333, 0.2336], ["H", 0.1667, 0.6667, 0.2569], ["H", 0.3333, 0.0, 0.2569], ["H", 0.1667, 0.1667, 0.2569], ["H", 0.3333, 0.5, 0.2569], ["H", 0.5, 0.8333, 0.2569], ["H", 0.5, 0.3333, 0.2569], ["H", 0.6667, 0.6667, 0.2569], ["H", 0.8333, 0.0, 0.2569], ["H", 0.6667, 0.1667, 0.2569], ["H", 0.8333, 0.5, 0.2569], ["H", 0.0, 0.8333, 0.2569], ["H", 0.0, 0.3333, 0.2569], ["Si", 0.1457, 0.3035, 0.8942], ["Si", 0.2228, 0.3385, 0.7751], ["N", 0.5057, 0.4668, 0.856], ["Si", 0.0262, 0.8493, 0.704], ["N", 0.0974, 0.1541, 0.7741], ["N", 0.0157, 0.2745, 0.6849], ["Al", 0.7768, 0.071, 0.7366], ["Si", 0.1094, 0.1236, 0.7373], ["N", 0.3965, 0.073, 0.8395], ["N", 0.4568, 0.457, 0.9618], ["N", 0.7112, 0.5377, 0.7973], ["N", 0.9664, 0.2535, 0.8277], ["N", 0.0176, 0.6831, 0.6922], ["Si", 0.666, 0.4879, 0.7591], ["Si", 0.5071, 0.9814, 0.8959], ["Si", 0.8347, 0.5001, 0.9467], ["Si", 0.4878, 0.1674, 0.6492], ["Si", 0.4758, 0.7138, 0.8651], ["N", 0.9941, 0.5175, 0.9622], ["N", 0.9874, 0.5364, 0.8557], ["N", 0.126, 0.6658, 0.9124], ["Si", 0.9999, 0.6962, 0.8432], ["Si", 0.6616, 0.6452, 0.7065], ["N", 0.6977, 0.0911, 0.7019], ["N", 0.5307, 0.6636, 0.898], ["N", 0.0823, 0.4955, 0.7284], ["N", 0.0215, 0.7148, 0.8066], ["N", 0.0334, 0.1482, 0.9135], ["N", 0.8341, 0.1408, 0.9614], ["Si", 0.9813, 0.9967, 0.792], ["N", 0.7678, 0.1813, 0.769], ["N", 0.9206, 0.9906, 0.8651], ["Si", 0.4089, 0.7047, 0.7016], ["N", 0.6402, 0.4969, 0.6873], ["Si", 0.7995, 0.8229, 0.8527], ["N", 0.3282, 0.3296, 0.8051], ["Al", 0.6253, 0.3339, 0.7048], ["N", 0.2739, 0.5339, 0.6852], ["N", 0.339, 0.572, 0.8422], ["N", 0.6231, 0.949, 0.9153], ["Si", 0.3505, 0.8427, 0.6506], ["N", 0.4541, 0.0141, 0.7374], ["Si", 0.1618, 0.0152, 0.6485], ["N", 0.0181, 0.5316, 0.6379], ["Si", 0.9986, 0.6667, 0.6543], ["N", 0.2288, 0.5129, 0.7828], ["N", 0.8591, 0.5654, 0.75], ["Si", 0.2161, 0.6112, 0.7517], ["Si", 0.1944, 0.8126, 0.7923], ["N", 0.8239, 0.6779, 0.85], ["Si", 0.8374, 0.8766, 0.7399], ["N", 0.11, 0.982, 0.6811], ["N", 0.4799, 0.0048, 0.635], ["N", 0.6452, 0.8332, 0.9607], ["Si", 0.3574, 0.9937, 0.9492], ["N", 0.5821, 0.3208, 0.7452], ["Si", 0.5055, 0.3329, 0.9473], ["Si", 0.3412, 0.4063, 0.8385], ["Si", 0.661, 0.0017, 0.9507], ["Si", 0.3227, 0.8876, 0.8457], ["N", 0.3404, 0.6825, 0.636], ["N", 0.3868, 0.6766, 0.7377], ["Si", 0.9999, 0.1488, 0.9498], ["N", 0.5263, 0.5199, 0.6346], ["N", 0.8423, 0.7767, 0.7117], ["Si", 0.3398, 0.6468, 0.8081], ["Si", 0.8109, 0.153, 0.8029], ["N", 0.2153, 0.3197, 0.7344], ["Si", 0.4785, 0.4782, 0.8939], ["Si", 0.5451, 0.7205, 0.7567], ["Si", 0.0187, 0.1989, 0.6504], ["N", 0.191, 0.2701, 0.8601], ["N", 0.0246, 0.0473, 0.6346], ["N", 0.6371, 0.8019, 0.8459], ["Al", 0.4399, 0.5837, 0.6591], ["N", 0.0587, 0.8929, 0.9136], ["Si", 0.8886, 0.6731, 0.7809], ["N", 0.829, 0.454, 0.9094], ["Si", 0.1733, 0.8412, 0.8997], ["Si", 0.5805, 0.1603, 0.8455], ["Si", 0.5123, 0.0258, 0.702], ["Si", 0.2779, 0.9494, 0.7484], ["Si", 0.6654, 0.3359, 0.8895], ["N", 0.2104, 0.8307, 0.9635], ["N", 0.1458, 0.3083, 0.9631], ["N", 0.8494, 0.1821, 0.6417], ["N", 0.2922, 0.6109, 0.9602], ["Si", 0.9302, 0.8332, 0.9419], ["N", 0.1652, 0.3476, 0.6347], ["Si", 0.6404, 0.7997, 0.9225], ["N", 0.9064, 0.8388, 0.7723], ["N", 0.3497, 0.958, 0.9128], ["N", 0.8236, 0.9948, 0.8046], ["Si", 0.6419, 0.8977, 0.8145], ["N", 0.1946, 0.7579, 0.7577], ["N", 0.4971, 0.1621, 0.6852], ["Al", 0.2841, 0.121, 0.8117], ["N", 0.5448, 0.3749, 0.91], ["N", 0.608, 0.1553, 0.8837], ["Si", 0.9987, 0.515, 0.8939], ["N", 0.5566, 0.7017, 0.6884], ["N", 0.6718, 0.3683, 0.9624], ["N", 0.0877, 0.0331, 0.8222], ["N", 0.3055, 0.4143, 0.9113], ["N", 0.167, 0.8354, 0.6378], ["N", 0.681, 0.8774, 0.7456], ["N", 0.5169, 0.0133, 0.9639], ["N", 0.6749, 0.3555, 0.8502], ["Si", 0.1486, 0.3968, 0.7095], ["N", 0.2917, 0.7749, 0.8167], ["Si", 0.8317, 0.2359, 0.6823], ["Si", 0.3011, 0.454, 0.948], ["N", 0.0448, 0.3843, 0.8862], ["N", 0.1521, 0.8272, 0.8622], ["Si", 0.9415, 0.5299, 0.7178], ["N", 0.6021, 0.5974, 0.7444], ["N", 0.9893, 0.9883, 0.9637], ["N", 0.8354, 0.6455, 0.6383], ["N", 0.3689, 0.1592, 0.9605], ["N", 0.2787, 0.9942, 0.7845], ["N", 0.144, 0.9735, 0.7329], ["Si", 0.0162, 0.3965, 0.8499], ["Al", 0.1623, 0.5029, 0.652], ["Al", 0.5972, 0.1702, 0.7575], ["N", 0.8215, 0.3784, 0.6981], ["N", 0.5144, 0.7501, 0.7935], ["Si", 0.1609, 0.6561, 0.9489], ["N", 0.4318, 0.8508, 0.8689], ["N", 0.6352, 0.3315, 0.6363], ["N", 0.6517, 0.0719, 0.824], ["Si", 0.9655, 0.977, 0.8995], ["N", 0.3267, 0.1498, 0.6348], ["N", 0.3948, 0.8501, 0.6866], ["Si", 0.0394, 0.1344, 0.842], ["Si", 0.6634, 0.5002, 0.6508], ["Si", 0.6711, 0.5046, 0.8348], ["N", 0.935, 0.0526, 0.7286], ["N", 0.8134, 0.8414, 0.9162], ["N", 0.8547, 0.6692, 0.9595]]}, "definitions": "The barrier for holes is the channel's valence edge less the insulator's, and that for electrons is the insulator's conduction edge less the channel's. By our own rule, the glass's valence edge passes over one filled level for every 20 anions, which in oxides usually puts it 0.2 to 0.7 eV under the highest, and with nitrogen can put it further. Its conduction edge passes over up to as many empty levels that are spread over fewer than ten atoms.", "run_times": ["r²SCAN and HSE06 on the channel's crystal (8 atoms): 8 s on 16 vCPUs (Intel Xeon).", "melt, quench and vibrations of the glass with PET-MAD, 6 runs (131 atoms): 1,105 to 1,220 s each on 4 vCPUs (Intel Xeon).", "r²SCAN relaxation of the glass in the DFT code, 6 runs (131 atoms): 86 to 969 s each on 16 vCPUs (AMD EPYC, Intel Xeon).", "levels of the glass in the DFT code, once with HSE06 and twice with dielectric-dependent PBE0, 6 runs (131 atoms): 149 to 343 s each on 16 vCPUs (AMD EPYC, Intel Xeon).", "melt and quench of the insulator on the channel with PET-MAD, 10 runs (307 atoms): 644 to 2,231 s each on 16 vCPUs (AMD EPYC, Intel Xeon).", "r²SCAN relaxation of the stack in the DFT code, 10 runs (403 atoms): 124 to 511 s each on 16 vCPUs (AMD EPYC, Intel Xeon)."]}